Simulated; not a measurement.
{"formula": "Sr2CuGe2O7", "space_group": "P-42_1m", "property": "electric field gradients and quadrupole couplings", "method": {"name": "r²SCAN", "program": "dft", "known_error": "In our tests on 74 crystals, none a known magnet or with a U, 83 quadrupole couplings lay typically 10% from the measured ones, but small ones can be far off, and in four salts with nearly degenerate d orbitals Fe's Mössbauer splittings were mostly 1.6 to 3 times too large."}, "notes": ["The gradients are for atoms at rest. Vzz is the tensor's principal value of largest size. A coupling is the size of eQVzz/h, for the isotope's tabulated quadrupole moment Q (Stone, IAEA, INDC(NDS)-0833, 2021). A site's number counts its element's sites in the structure's order.", "The gradients are those of the magnetic state, whose order, uneven filling of the orbitals or slight distortion can give a site a gradient or an asymmetry that the structure's symmetry forbids. Where it makes a site's atoms differ, the largest is given. An NQR line leaves out the hyperfine field of that order, which would split it.", "The remaining notes are on the crystal's structure and ground state.", "r²SCAN can choose the wrong magnetic order, or give one to a crystal that really has none."], "caution": "The crystal's structure or ground state is in some doubt; see the notes after the results.", "structure": {"cell": {"a": 8.296, "c": 5.208}, "sites": [["Sr", "4e", 0.1652, 0.6652, 0.4906], ["Cu", "2a", 0, 0, 0], ["Ge", "4e", 0.3595, 0.8595, 0.033], ["O", "2c", 0, 0.5, 0.8281], ["O", "4e", 0.3656, 0.8656, 0.7025], ["O", "8f", 0.0853, 0.1809, 0.8131]], "relaxed_in": "r²SCAN", "starting_structure": "a calculated one from the Materials Project"}, "values": {"sites": {"Sr": {"Vzz_1e21_V_per_m2": -7.77, "asymmetry": 0.11, "isotope": "87Sr", "quadrupole_coupling_size_MHz": 57.3, "highest_NQR_line_MHz": 9.54}, "Cu": {"Vzz_1e21_V_per_m2": -20.7, "asymmetry": 0.0, "Vzz_axis": "along c", "isotope": "63Cu", "quadrupole_coupling_size_MHz": 110, "highest_NQR_line_MHz": 55.0}, "Ge": {"Vzz_1e21_V_per_m2": 9.3, "asymmetry": 0.71, "isotope": "73Ge", "quadrupole_coupling_size_MHz": 44.1, "highest_NQR_line_MHz": 7.04}, "O1": {"Vzz_1e21_V_per_m2": 8.65, "asymmetry": 0.52, "isotope": "17O", "quadrupole_coupling_size_MHz": 5.35, "highest_NQR_line_MHz": 1.53}, "O2": {"Vzz_1e21_V_per_m2": 9.42, "asymmetry": 0.03, "isotope": "17O", "quadrupole_coupling_size_MHz": 5.83, "highest_NQR_line_MHz": 1.75}, "O3": {"Vzz_1e21_V_per_m2": 7.36, "asymmetry": 0.73, "isotope": "17O", "quadrupole_coupling_size_MHz": 4.55, "highest_NQR_line_MHz": 1.26}}}, "ground_state": {"method": "r²SCAN", "program": "dft", "energy_above_hull_meV_per_atom": 49, "magnetic_order": "antiferromagnetic"}, "notes_on_the_results": {"notes": ["By Löwdin's projections, Cu's d orbitals hold 9.26 electrons, and dxy + dx²−y² − (dxz + dyz)/2 − dz² is −0.66, with z along the axis of Vzz. These counts move charge from anions to cations, so they compare only between sites with like neighbours, and to about 0.03 electron. A positive imbalance makes Vzz more positive, but uneven p orbitals, which aren't counted, often outweigh it.", "The remaining notes are on the crystal's structure and ground state.", "Without a U, the gap in r²SCAN of a compound with moments on an open d shell can be several times too narrow."]}, "run_times": {"this_property": ["r²SCAN single point with electric field gradients (24 atoms, 175 k-points, spin-polarised): 50 s on 16 vCPUs (AMD EPYC).", "r²SCAN single point (24 atoms, 175 k-points, spin-polarised): 70 s on 16 vCPUs (AMD EPYC).", "Together these used 32 vCPU-minutes."]}}